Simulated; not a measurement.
{"formula": "C13H14BrNO", "space_group": "P-1", "property": "relaxed structure and formation energy", "method": {"name": "r²SCAN+rVV10", "program": "dft", "known_error": "On molecular and organic crystals with hydrogen in our tests, none with a Hubbard U, it put 14 formation energies 0.1 eV per atom below their measured enthalpies, and made volumes 5% too small, on average. Its competing phases and elements may have used any of our builds. Put on one zero, their energies agreed within 0.13 meV per atom in nine of ten, but about one magnetic run in fifty ended in another state."}, "notes": ["The hull is built from a list of measured and predicted phases of these elements, in the same method. Most of those were relaxed by a learned potential and then loosely by DFT, which in a few left the potential's cell as it was.", "The formation energy leaves out zero-point energy, which matters with so much hydrogen, and in our tests those of compounds rich in N–H bonds lay 0.06 to 0.19 eV per atom below their measured enthalpies.", "The cohesive energy is relative to free atoms, and not to free molecules.", "An organic compound can lie far above the hull and still keep, since its bonds change only over high barriers.", "The groups are judged by their atoms' distances, and leave out bonds to metals.", "A label such as C1 counts that element's sites, in the structure's order.", "The formation energy is relative to graphite, H₂ molecules, O₂ molecules, N₂ molecules and solid Br₂.", "Our list of phases has no other structure of this formula, so none was compared.", "In a crystal of molecules, the gap in r²SCAN+rVV10 was typically 35 to 45% narrower than by G₀W₀ in our tests."], "structure": {"cell": {"a": 6.832, "b": 7.397, "c": 12.062, "alpha": 99.2, "beta": 99.67, "gamma": 103.11}, "sites": [["C", "2i", 0.044, 0.2102, 0.2931], ["C", "2i", 0.0733, 0.7621, 0.8188], ["C", "2i", 0.1776, 0.0761, 0.268], ["C", "2i", 0.2348, 0.2247, 0.0984], ["C", "2i", 0.259, 0.3112, 0.9106], ["C", "2i", 0.2536, 0.285, 0.7015], ["C", "2i", 0.3321, 0.1601, 0.2006], ["C", "2i", 0.3261, 0.6806, 0.2644], ["C", "2i", 0.3362, 0.2446, 0.0079], ["C", "2i", 0.3454, 0.2743, 0.6073], ["C", "2i", 0.3671, 0.306, 0.8128], ["C", "2i", 0.4218, 0.6763, 0.1716], ["C", "2i", 0.4447, 0.7091, 0.3739], ["H", "2i", 0.0073, 0.3226, 0.0289], ["H", "2i", 0.0667, 0.8471, 0.6574], ["H", "2i", 0.0812, 0.9395, 0.2171], ["H", "2i", 0.0903, 0.2744, 0.6883], ["H", "2i", 0.1381, 0.6401, 0.8057], ["H", "2i", 0.1401, 0.347, 0.3442], ["H", "2i", 0.2007, 0.8887, 0.8573], ["H", "2i", 0.1613, 0.6609, 0.2488], ["H", "2i", 0.2586, 0.0488, 0.3472], ["H", "2i", 0.2552, 0.2547, 0.5214], ["H", "2i", 0.3272, 0.6513, 0.0861], ["H", "2i", 0.4186, 0.0602, 0.1726], ["H", "2i", 0.4457, 0.2857, 0.2557], ["H", "2i", 0.4775, 0.2007, 0.0131], ["O", "2i", 0.0975, 0.3686, 0.8997], ["N", "2i", 0.0567, 0.2681, 0.0981], ["Br", "2i", 0.3131, 0.725, 0.5011]], "relaxed_in": "r²SCAN+rVV10", "before_relaxation": {"source": "a measured one from the Crystallography Open Database", "space_group": "P-1", "cell": {"a": 6.93, "b": 7.628, "c": 12.106, "alpha": 99.84, "beta": 99.54, "gamma": 102.19}, "sites": [["C", "2i", 0.0453, 0.2149, 0.2895], ["C", "2i", 0.0681, 0.7569, 0.8216], ["C", "2i", 0.1717, 0.081, 0.2638], ["C", "2i", 0.2337, 0.2254, 0.0955], ["C", "2i", 0.2594, 0.3123, 0.9107], ["C", "2i", 0.2613, 0.2869, 0.7025], ["C", "2i", 0.3252, 0.1575, 0.1962], ["C", "2i", 0.3268, 0.684, 0.2629], ["C", "2i", 0.3327, 0.244, 0.0064], ["C", "2i", 0.3522, 0.2775, 0.6095], ["C", "2i", 0.3707, 0.3064, 0.8131], ["C", "2i", 0.4242, 0.6782, 0.1708], ["C", "2i", 0.4411, 0.709, 0.3718], ["H", "2i", 0.002, 0.329, 0.056], ["H", "2i", 0.0517, 0.8329, 0.6648], ["H", "2i", 0.0837, 0.9621, 0.2186], ["H", "2i", 0.1207, 0.2799, 0.691], ["H", "2i", 0.1257, 0.6495, 0.8049], ["H", "2i", 0.1333, 0.3337, 0.335], ["H", "2i", 0.1815, 0.866, 0.856], ["H", "2i", 0.185, 0.671, 0.2509], ["H", "2i", 0.243, 0.0598, 0.3364], ["H", "2i", 0.2755, 0.2622, 0.5342], ["H", "2i", 0.3478, 0.6635, 0.0955], ["H", "2i", 0.3912, 0.0603, 0.1685], ["H", "2i", 0.431, 0.2599, 0.2482], ["H", "2i", 0.4568, 0.209, 0.0097], ["O", "2i", 0.1035, 0.3696, 0.8999], ["N", "2i", 0.0603, 0.2724, 0.0965], ["Br", "2i", 0.3121, 0.7246, 0.4979]]}}, "values": {"formation_energy_eV_per_atom": -0.115, "energy_above_hull_meV_per_atom": 197, "cohesive_energy_eV_per_atom": 4.85, "band_gap_eV": 2.8, "gap_is_direct": false, "least_direct_gap_eV": 2.82, "density_g_per_cm3": 1.62, "volume_Å3_per_atom": 9.54, "magnetic_order": "none", "covalent_groups_of_non_metals_per_formula_unit": {"C13H14BrNO": 1}, "dimensions_of_bonding": 0, "is_polar": false, "nearest_neighbours_Å": {"H–N": 1.02, "C–H": 1.08, "C–O": 1.26, "C–N": 1.33, "C–C": 1.39, "C–Br": 1.91}, "neighbours": {"C1, C3 and C7": "2 H at 1.09 to 1.10 Å (106 to 108° apart) and 2 C at 1.50 to 1.52 Å (C–C–C 110 to 113°)", "C2": "2 H at 1.09 and 1.10 Å (108° apart), 1 N at 1.46 Å and 1 C at 1.52 Å (N–C–C 112°)", "C4": "1 N at 1.33 Å and 2 C at 1.40 and 1.50 Å", "C5": "1 O at 1.26 Å and 2 C at 1.41 and 1.49 Å", "C6, C8, C9, C10 and C12": "1 H at 1.08 Å and 2 C at 1.39 to 1.41 Å (C–C–C 118 to 123°)", "C11": "3 C (2 at 1.40 and 1 at 1.49 Å)", "C13": "2 C at 1.39 Å (122° apart) and 1 Br at 1.91 Å", "H1": "1 N at 1.02 Å, facing 1 O at 1.82 Å (N–H···O 136°)", "H2, H3, H4, H5, H6, H7, H8, H9, H10, H11, H12, H13 and H14": "1 C at 1.08 to 1.10 Å", "O": "1 C at 1.26 Å", "N": "1 H at 1.02 Å and 2 C at 1.33 and 1.46 Å (C–N–C 127°)", "Br": "1 C at 1.91 Å"}, "lowest_mixture_of_other_formulas": [{"formula": "C", "share_of_atoms": 0.367}, {"formula": "CH4", "space_group": "I-43m", "share_of_atoms": 0.333, "formation_energy_eV_per_atom": -0.258, "structure_is_from": "the Materials Project"}, {"formula": "NH4Br", "space_group": "P-43m", "share_of_atoms": 0.2, "formation_energy_eV_per_atom": -0.6, "structure_is_from": "the Materials Project"}, {"formula": "H2O", "space_group": "R-3", "share_of_atoms": 0.1, "formation_energy_eV_per_atom": -1.067, "structure_is_from": "the Materials Project"}], "energy_above_that_mixture_meV_per_atom": 197}, "measured": ["Measured at 173 K: a = 6.930 Å, b = 7.628 Å, c = 12.106 Å, α = 99.84°, β = 99.54° and γ = 102.19° (Balderson et al., Acta Crystallographica C, 2007; COD 2016287). The relaxed volume is 5.0% smaller. In the measured cell, the relaxed fractional coordinates put every atom but H within 0.08 Å of its measured place, and every H within 0.34 Å. A measured place of H is often rough, above all where it was found with X-rays, which hardly see H and put it too near the atom that it is bonded to."], "notes_on_the_results": {"notes": ["DFT reaches this structure both by itself and after a learned potential has taken the relaxation's first steps. No distortion of lower symmetry was looked for, except any that an order of spins or orbitals brings, so the crystal may be unstable against one.", "The strongest bonds, judged by their lengths, form separate C₁₃H₁₄ONBr groups, and the shortest contact between those is H–H at 2.11 Å. Between atoms other than H it is O–N at 3.10 Å.", "No moments survive from a start with parallel spins.", "The band gap is indirect, from a point near k = (0.29, −0.33, 0.29) to the zone-boundary point k = (0, 0, 0.5). The least direct gap lies at the zone-boundary point k = (0, 0, 0.5). Here k is in the reciprocal axes of the conventional cell."]}, "run_times": {"relaxation_and_ground_state": ["The learned potential PET-MAD, first guess at the structure, which DFT may not use (60 atoms): 33 s on 4 vCPUs (AMD EPYC).", "r²SCAN+rVV10 single point, 2 runs (60 atoms, 18 k-points, spin-polarised): 14 to 21 s each on 16 vCPUs (Intel Xeon).", "r²SCAN+rVV10 relaxation, 4 runs (60 atoms): from 13 s (84 k-points, 2 steps) to 28 s (12 k-points, 12 steps) on 16 vCPUs, summing to 88 s.", "r²SCAN+rVV10 single point with band energies, 2 runs (60 atoms, 18 k-points): 11 s (bands at 81 k-points) and 23 s (bands at 53 k-points) on 16 vCPUs.", "Together these used 44 vCPU-minutes."]}}